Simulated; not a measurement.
{"formula": "Y2Hf2O7", "space_group": "Fd-3m", "property": "lattice thermal conductivity", "of": {"temperature_K": 300}, "method": {"name": "the phonons' Boltzmann equation with three-phonon, four-phonon and isotope scattering, and wave-like tunnelling between branches, on forces from r²SCAN", "program": "The DFT code, phono3py 4.13 and FourPhonon 1.3, with our own scripts for the force constants", "known_error": "In our tests near 300 K, some in PBEsol, crystals that were too anharmonic for this method or had imaginary modes came out at 0.3 to 4 times the measured value."}, "notes": ["The crystal is taken as perfectly ordered, and any mixing of its elements on one kind of site, as in a solid solution, would usually lower the conductivity, and greatly if their masses differ widely.", "Wavevectors q are in the reciprocal axes of the conventional cell.", "The values leave out spin–orbit coupling.", "The remaining notes are on the crystal's structure and ground state.", "The gap in r²SCAN is typically 20 to 30% too narrow, by our tests."], "caution": "Some of these results are doubtful; see the notes after them.", "values": {"conductivity_W_per_m_K": null}, "structure": {"origin_choice": 2, "cell": {"a": 10.457}, "sites": [["Y", "16c", 0, 0, 0], ["Hf", "16d", 0.5, 0.5, 0.5], ["O", "8a", 0.125, 0.125, 0.125], ["O", "48f", 0.4117, 0.125, 0.125]], "relaxed_in": "r²SCAN", "starting_structure": "a calculated one from the Materials Project"}, "ground_state": {"method": "r²SCAN", "program": "dft", "energy_above_hull_meV_per_atom": 34, "magnetic_order": "none"}, "notes_on_the_results": {"notes": ["The conductivity isn't settled, since at 300 K the calculated widths of its phonons are on average 15.7% of their frequencies, counting none as over 100%, and we trust this perturbation theory only up to 8%. The fitted force constants give no imaginary phonon.", "The solution itself came to 1.33 W/(m K), as a mean over directions. That and the figures below may be far off, and count as no values. In our tests, crystals that were too anharmonic mostly came out at 0.4 to 0.9 times their measured conductivities, but CuI at 4 times. The force constants were fitted to the forces in 32 randomly displaced supercells, with Born charges found by perturbation theory with r²SCAN.", "The heat capacity is 2.53 MJ/(m³ K). In displacements as large as classical thermal motion's, the cubic forces are 14% of the harmonic ones. The strongest bonds set that figure, which says little of a loosely held atom. Over all the modes, most of which carry little heat, the phonons' widths are on average 15.7% of their frequencies. Four-phonon collisions make 23% of the scattering of those that carry the heat.", "Half of the heat is carried by phonons below 59 cm⁻¹, and nine tenths below 324, in a spectrum that reaches 803 and whose widest gap runs from 462 to 504. Half is carried by free paths of over 6.8 nm, in modes that hold 0.26% of the heat capacity. Half is carried by phonons that are faster than 3.2 km/s, and half by those that live longer than 2.9 ps. These medians follow whichever modes still carry the heat, so more scattering can raise them.", "By frequency, in steps of 50 cm⁻¹ from zero, the shares of the heat are 43, 26, 9, 3, 3, 4, 4 and 3%, with 5% above 400. By branch, counted from the lowest at each wavevector, the first 6 carry 21, 24, 2, 3, 1 and 14%, and the other 60 together 36%.", "These are the 8 modes with the largest shares of the heat on this mesh of 343 wavevectors, each with its number of equivalent wavevectors, its frequency, speed and lifetime, and their joint share: branch 1 at q = (1/7, 1/7, 1/7), ×8, 29 cm⁻¹, 3.4 km/s, 13 ps, 15.0%; branch 2 at q = (1/7, 1/7, 1/7), ×8, 29 cm⁻¹, 3.4 km/s, 13 ps, 15.0%; branch 6 at q = (2/7, 0, 0), ×6, 59 cm⁻¹, 6.1 km/s, 4.6 ps, 11.8%; branch 1 at q = (2/7, 0, 0), ×6, 31 cm⁻¹, 3.2 km/s, 4.6 ps, 3.2%; branch 2 at q = (2/7, 0, 0), ×6, 31 cm⁻¹, 3.2 km/s, 4.6 ps, 3.2%; branch 2 at q = (2/7, 2/7, 0), ×12, 44 cm⁻¹, 2.6 km/s, 3.2 ps, 2.4%; branch 1 at q = (2/7, 2/7, 0), ×12, 44 cm⁻¹, 3.1 km/s, 2.0 ps, 2.2%; branch 6 at q = (2/7, 2/7, 0), ×12, 79 cm⁻¹, 5.3 km/s, 0.66 ps, 2.1%. The modes nearest Γ also stand for the longer waves that the mesh misses, so their shares, and those of the lowest frequencies, depend on the mesh. The four-phonon rates are sampled at random, so the lifetime and share of a mode that is scattered mostly that way can be far off.", "It would be 21% higher without four-phonon scattering, the same with one isotope of each element, and the same by relaxation times. Tunnelling between modes gives 53% of it, or 0.70 W/(m K), which is left out of the shares of the heat above. Our own correction for the longest sound waves, which phono3py's mesh samples poorly, gives 10% of the conductivity. In grains of 100 nm, whose walls scatter every phonon, it is 1.22 W/(m K), or 92% as much. Of the heat in those grains, tunnelling aside, half is carried below 59 cm⁻¹ and nine tenths below 344, and the lowest three branches carry 40%. Tunnelling isn't calculated again for the mean values without four-phonon scattering, with one isotope of each element and in grains, but is held at 0.70 W/(m K).", "By the fitted force constants, the lowest optical mode at Γ is 48 cm⁻¹, with 98% of its kinetic energy on Y; and the lowest mode of the waves that double the cell, at L, is 50 cm⁻¹, moving the atoms mostly across the wavevector, with 99% of its kinetic energy on Y.", "At 300 K its phonons are strongly damped. Heat then also shifts their frequencies, which is left out, and can change the value by a third or more.", "A separate calculation of its harmonic spectrum, by frozen waves, found no imaginary mode at its own wavevectors."]}, "run_times": {"this_property": ["Drawing of randomly displaced supercells: 1 s on 4 vCPUs (AMD EPYC).", "r²SCAN single point, 24 runs: from 11 s (110 atoms, 2 k-points) to 39 s (110 atoms, 2×2×2 k-mesh) on 16 vCPUs (AMD EPYC), summing to 7.6 min.", "r²SCAN single point, 12 runs: from 19 s (66 atoms, 4 k-points) to 34 s (88 atoms, 2 k-points) on 4 vCPUs (AMD EPYC), summing to 5.9 min.", "r²SCAN DFPT permittivity and Born charges with their ground state (22 atoms, 3×3×3 k-mesh, further k-points of its own for the field's response): 20 s on 16 vCPUs (AMD EPYC).", "phono3py and FourPhonon, phonon Boltzmann transport with three-phonon scattering and randomly sampled four-phonon processes, after a fit of force constants to given forces (22 atoms, 343 three-phonon q-points): 62 s on 16 vCPUs (Intel Xeon).", "Together these used 2.8 vCPU-hours."]}}